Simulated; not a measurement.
{"kind": "a ferroelectric domain wall in a random alloy", "material": "Zn₀.₉₁₇Mg₀.₀₈₃O", "phase": "wurtzite (P6₃mc), whose non-polar parent has flat hexagonal layers. That phase is assumed, and needn't be the stable one, nor switch in practice", "condition": "on its own relaxed lattice", "wall": "180° wall on (11-20), the armchair inversion boundary", "method": "Plane-wave PAW DFT at 0 K, with no applied field and no zero-point energy, in the DFT code, whose builds are named with the runs below. The main method is r²SCAN+rVV10, on whose forces the structures were relaxed. The periodic cell has 240 sites and two walls, and is 24 Å long. It holds one random arrangement (number 1), with the guests spread evenly over the planes, and its lattice is the single domain's, relaxed in the host's shape. The wall's energy is the mean of four walls, from two cells in which the domains have changed places, so that the alloy's local preference for either domain cancels. One wall was then put at four places, 1.6 Å apart, which climbing elastic bands join, with the wall held flat, so that all the rows of atoms in one plane reverse together. A wall that moves row by row meets lower barriers. The learned potential PET-MAD proposed starts and steps. It relaxed 6 shaken copies of each single domain, 11 of each place of the wall and several starting paths for each band, and DFT tried the lowest. A copy of a single domain in which a row had reversed wasn't counted, though in a rich alloy one can be lower. The values in r²SCAN, PBEsol, LDA and HSE06 are single points on the main method's structures, stretched as each one's lattice of the pure host is, which tend to agree better than separate relaxations would. In a rich alloy the pure host's stretch leaves the other methods under stress. The DFT code's energies are on a shifted 2×2×1 k-mesh, at a cutoff of 540 eV (510 in HSE06). Its search for lower electronic states was on for each of those points, which were closed shells, without spin.", "numerical_checks": "One arrangement in a small cell is only a sample. Along one series of AlScN the wall's energy strayed from a smooth trend by up to about 20%. Barriers hold only for the cell that is named, since in AlN eight lone defects' effects on one changed by 100% of their mean size, on average, in a cell of twice the area.", "series": ["The 180° wall on (11-20), the armchair inversion boundary, in ZnO alloyed with Mg, in arrangement 1, changing the share of its Zn that is replaced", "The 180° wall on (11-20), the armchair inversion boundary, in ZnO with about 8% of its Zn replaced, in arrangement 1, changing the guests"], "lab_check": "No measured barrier or binding energy was found, nor any directly measured wall energy, so those are unchecked. The main method met five of six marks on walls' structure and gap, which were set beforehand. At GaN's (10-10) wall one domain's Ga layers lie 7.5 pm along c from the other's N layers, against a measured 8 ± 1 (7% less), and the wall expands by 4.7 pm, against 0 ± 4, which is the miss (1.7% of the planes' spacing; Labat et al., doi:10.1021/acsnano.5b03857). That plane is lower than (11-20), as is seen. The gap there is unchanged within 0.4%, where luminescence suggests a fall of 0.55% (arXiv:1607.04036). That met its mark only barely, so small changes of a gap shouldn't be trusted. In GaN with 31% Sc, the steps between facing columns are 2% larger for the metals, and 15% smaller for N, than those imaged in a film that its authors modelled at that share (arXiv:2312.08645).", "wall_energy_mJ_per_m2": {"r²SCAN+rVV10": 209, "r²SCAN": 190, "PBEsol": 184, "LDA": 213, "HSE06": 166}, "mean_barrier_of_the_three_steps_in_both_directions_mJ_per_m2": {"r²SCAN+rVV10": 131, "r²SCAN": 129, "PBEsol": 128, "LDA": 143, "HSE06": 128}, "agreement": "The methods agree on the sign of the wall's energy, and span 22% of the largest value. The methods agree on the sign of the mean barrier to one step of the wall, and span 10% of the largest value.", "frame": "The wall lies in the xy plane, with the domain A above it and B below, and a step moves it upwards, so that B grows. From the non-polar parent, A's cations are shifted against its anions towards +x, and B's towards −x, and at a 90° wall both towards +z as well. A row is a line of atoms along x.", "steps": [{"band": 1, "cations_in_the_rows_that_reverse": {"Zn": 8}, "barrier_upwards_and_downwards_eV": {"r²SCAN+rVV10": [0.928, 0.927], "r²SCAN": [0.921, 0.92], "PBEsol": [0.919, 0.918], "LDA": [1.006, 1.005], "HSE06": [0.924, 0.923]}}, {"band": 2, "cations_in_the_rows_that_reverse": {"Zn": 7, "Mg": 1}, "barrier_upwards_and_downwards_eV": {"r²SCAN+rVV10": [0.977, 0.959], "r²SCAN": [0.968, 0.95], "PBEsol": [0.954, 0.937], "LDA": [1.032, 1.017], "HSE06": [0.968, 0.949]}}, {"band": 3, "cations_in_the_rows_that_reverse": {"Zn": 7, "Mg": 1}, "barrier_upwards_and_downwards_eV": {"r²SCAN+rVV10": [0.946, 0.96], "r²SCAN": [0.938, 0.951], "PBEsol": [0.924, 0.938], "LDA": [1.002, 1.019], "HSE06": [0.934, 0.95]}}], "in_r²SCAN+rVV10": {"lattice_Å": {"a": 3.229, "c": 5.187}, "shift_between_the_domains_as_a_share_of_the_pure_host's": 0.992, "wall's_area_in_the_cell_Å2": 116.0, "pure_host's_wall_energy_mJ_per_m2": 213, "bonds_and_charges": {"about": "An ion's neighbours are the counter-ions within 1.27 times the mean of its three shortest bonds.", "in_a_single_domain": {"Zn": {"ions_by_number_of_neighbours": {"4": 110}, "shortest_mean_longest_bond_Å": [1.96, 1.968, 1.979], "least_and_most_Bader_charge": [1.28, 1.29]}, "O": {"least_and_most_Bader_charge": [-1.49, -1.29]}, "Mg": {"ions_by_number_of_neighbours": {"4": 10}, "shortest_mean_longest_bond_Å": [1.952, 1.958, 1.967], "least_and_most_Bader_charge": [1.74, 1.74]}}, "within_2.9_Å_of_the_walls": {"Zn": {"ions_by_number_of_neighbours": {"4": 59}, "shortest_mean_longest_bond_Å": [1.928, 1.966, 2.041], "least_and_most_Bader_charge": [1.28, 1.29]}, "O": {"least_and_most_Bader_charge": [-1.49, -1.29]}, "Mg": {"ions_by_number_of_neighbours": {"4": 5}, "shortest_mean_longest_bond_Å": [1.933, 1.956, 1.995], "least_and_most_Bader_charge": [1.74, 1.74]}}}}, "gap_on_the_k-mesh,_which_misses_Γ,_in_a_single_domain_and_with_the_walls_eV": {"r²SCAN+rVV10": [2.06, 2.08], "HSE06": [3.3, 3.33]}, "structure_in_r²SCAN+rVV10": {"about": "The atoms within 2.9 Å of the plane where the domains were joined, in Å.", "cell": [[10.375, 0.0, 0.0], [0.0, 11.185, 0.0], [-0.004, 2.788, 24.367]], "atoms": ["Zn -0.437 4.572 -2.449", "Zn 2.162 6.426 -2.458", "O 0.192 6.430 -2.457", "O 2.808 4.570 -2.454", "Zn -0.425 10.162 -2.453", "Zn 2.172 0.837 -2.452", "O 0.198 0.838 -2.460", "O 2.793 10.162 -2.461", "Mg 4.772 4.567 -2.439", "Zn 7.346 6.436 -2.448", "O 5.374 6.425 -2.469", "O 7.965 4.570 -2.459", "Zn 4.769 10.174 -2.460", "Zn 7.360 0.847 -2.455", "O 5.386 0.848 -2.463", "O 7.978 10.167 -2.457", "Zn -0.388 1.786 -0.864", "Zn 2.200 3.621 -0.865", "O 0.172 3.635 -0.851", "O 2.772 1.774 -0.851", "Zn -0.382 7.382 -0.856", "Zn 2.213 9.211 -0.863", "O 0.183 9.229 -0.852", "O 2.770 7.362 -0.854", "Zn 4.807 1.786 -0.856", "Zn 7.398 3.614 -0.854", "O 5.367 3.635 -0.846", "O 7.955 1.768 -0.847", "Zn 4.805 7.375 -0.868", "Zn 7.396 9.211 -0.857", "O 5.362 9.224 -0.860", "O 7.963 7.364 -0.852", "Zn 0.225 10.179 0.869", "Zn 2.826 0.819 0.861", "O -0.363 0.838 0.864", "O 2.251 10.161 0.857", "Zn 0.209 4.582 0.872", "Zn 2.808 6.414 0.864", "O -0.345 6.432 0.861", "O 2.239 4.568 0.857", "Zn 5.405 10.169 0.858", "Mg 8.020 0.825 0.864", "O 4.863 0.842 0.863", "O 7.437 10.167 0.853", "Zn 5.412 4.579 0.877", "Zn 7.997 6.416 0.867", "O 4.839 6.427 0.853", "O 7.445 4.563 0.867", "Zn 0.260 7.363 2.466", "Zn 2.849 9.223 2.459", "O -0.366 9.224 2.464", "O 2.232 7.362 2.466", "Zn 0.276 1.771 2.456", "Zn 2.852 3.642 2.457", "O -0.361 3.627 2.471", "O 2.248 1.769 2.465", "Zn 5.447 7.370 2.446", "Zn 8.030 9.218 2.444", "O 4.821 9.227 2.463", "O 7.418 7.356 2.471", "Mg 5.437 1.774 2.472", "Zn 8.038 3.613 2.476", "O 4.823 3.626 2.468", "O 7.397 1.764 2.456"]}, "run_times": ["r²SCAN+rVV10 relaxation of the unit cell, with starts or steps proposed by the learned potential PET-MAD, and its Berry phases (4 atoms): 22 s on 8 vCPUs (AMD EPYC).", "r²SCAN+rVV10 relaxations and elastic bands of a clean wall in the DFT code, with starts or steps proposed by the learned potential PET-MAD (60 atoms): 844 s on 8 vCPUs (AMD EPYC).", "r²SCAN+rVV10 single points, with a search for lower electronic states (60 atoms): 84 s on 8 vCPUs (AMD EPYC).", "r²SCAN+rVV10 relaxations of the alloy's two single domains, in the DFT code, with starts or steps proposed by the learned potential PET-MAD (240 atoms): 646 s on 16 vCPUs (AMD EPYC).", "r²SCAN+rVV10 relaxations of the alloy with the wall at one place, in the DFT code, with starts or steps proposed by the learned potential PET-MAD, 5 runs (240 atoms): 255 to 479 s each on 16 vCPUs (Intel Xeon).", "r²SCAN+rVV10 elastic bands of one step of the wall, in the DFT code, with starts or steps proposed by the learned potential PET-MAD, 3 runs (240 atoms): 2,844 to 7,470 s each on 16 vCPUs (Intel Xeon, Intel Xeon Platinum 8488C).", "r²SCAN+rVV10 single points, with a search for lower electronic states (240 atoms): 1,818 s on 16 vCPUs (AMD EPYC 9755).", "r²SCAN relaxation of the unit cell, with starts or steps proposed by the learned potential PET-MAD, and its Berry phases (4 atoms): 23 s on 8 vCPUs (AMD EPYC).", "r²SCAN single points, with a search for lower electronic states (240 atoms): 1,089 s on 16 vCPUs (Intel Xeon 6975P-C).", "PBEsol relaxation of the unit cell, with starts or steps proposed by the learned potential PET-MAD, and its Berry phases (4 atoms): 19 s on 8 vCPUs (AMD EPYC).", "PBEsol single points, with a search for lower electronic states (240 atoms): 517 s on 16 vCPUs (AMD EPYC).", "LDA relaxation of the unit cell, with starts or steps proposed by the learned potential PET-MAD, and its Berry phases (4 atoms): 22 s on 8 vCPUs (AMD EPYC).", "LDA single points, with a search for lower electronic states (240 atoms): 588 s on 16 vCPUs (AMD EPYC).", "HSE06 relaxation of the unit cell, with starts or steps proposed by the learned potential PET-MAD (4 atoms): 25 s on 8 vCPUs (AMD EPYC).", "HSE06 single points, with a search for lower electronic states (240 atoms): 31,938 s on 32 vCPUs (Intel Xeon)."]}